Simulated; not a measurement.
{"formula": "AuGaTe", "space_group": "P2_1/c", "property": "electronic permittivity and Born charges", "method": {"name": "HSE06 perturbation theory, with the ions held, on the structure from r²SCAN+rVV10", "program": "dft", "known_error": "In our tests of HSE06 on 19 crystals without moments, the electronic permittivity was typically 2% from the measured one, and at worst 35% too low."}, "notes": ["The structure's stability wasn't tested in HSE06.", "The values leave out spin–orbit coupling.", "The remaining notes are on the crystal's structure and ground state.", "Without spin–orbit coupling, a narrow gap in r²SCAN+rVV10 of a compound of Sb, Te, Hg or Tl can be too wide as well as too narrow."], "caution": "Some of these results are doubtful; see the notes after them.", "values": {"electronic_permittivity": null, "refractive_index": null, "principal_refractive_indices": null, "birefringence": null, "reflectance_below_the_gap": null, "electronic_polarisability_Å3_per_formula_unit": null, "electronic_permittivity_tensor": null, "born_charges_e": null}, "structure": {"cell": {"a": 6.75, "b": 6.588, "c": 7.493, "beta": 115.87}, "sites": [["Au", "4e", 0.2329, 0.238, 0.2467], ["Ga", "4e", 0.1192, 0.6064, 0.7965], ["Te", "4e", 0.3535, 0.6201, 0.1992]], "relaxed_in": "r²SCAN+rVV10", "starting_structure": "a calculated one from the Alexandria database"}, "ground_state": {"method": "r²SCAN+rVV10", "program": "dft", "energy_above_hull_meV_per_atom": 34, "magnetic_order": "none"}, "notes_on_the_results": {"notes": ["The numbers that follow are only as calculated, and are too unsure to count as results. The response to a field didn't converge with the k-points of our usual mesh, and no finer one was run. The DFT code puts the error of ε∞ at 2.3.", "Electronic permittivity ε∞, with the ions held: 21.81 along b, and from 9.79 to 20.72 in the plane of a and c, with a mean of 17.44. Well below the gap and above the vibrations, the mean gives a refractive index of 4.176, and the birefringence is 1.541.", "Born charges in e, as means over directions: Au −0.78 (principal values −1.41, −0.59 and −0.34), Ga +3.06 (principal values +2.29, +2.92 and +3.97), Te −2.28 (principal values −3.44, −1.91 and −1.51).", "Where the gap without exact exchange is narrow or closed, as it is here, HSE06's electronic permittivity can be far off."]}, "run_times": {"this_property": ["HSE06 single point (12 atoms, 36 k-points): 21 s on 16 vCPUs (AMD EPYC).", "HSE06 DFPT permittivity and Born charges with their ground state (12 atoms, 36 k-points, 384-point k-mesh for the field's response in a reduced basis, 2×2×2 k-mesh for the exact exchange in that response): 73 min on 32 vCPUs (Intel Xeon).", "Together these used 39 vCPU-hours."]}}